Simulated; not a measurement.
{"formula": "Sr2PtAg", "space_group": "P4/mmm", "property": "orbital make-up of the electronic states", "method": {"name": "r²SCAN, with Löwdin's projections of the states", "program": "our DFT code", "known_error": "In our tests on 61 crystals, our DFT code and VASP agreed within 0.05 eV on a centre and 1 point on a share nine times in ten, but another choice of orbitals often changes a share by 10 to 60% of itself, and typically moves a centre by 0.1 eV, or by 0.3 for an early metal's d and 0.7 for a metal's p."}, "notes": ["Our DFT code projects the states on free atoms' orbitals, made orthogonal by Löwdin's method, and our own script averages over energy, so counts and shares are approximate.", "A shell's centre is the mean energy of the middle 80% of its filled states, over all its element's atoms, and its marks are the means around their 10% and 90% points. Its count includes its share of the bonds, so a formally empty shell has one too.", "Energies are from the Fermi level, and states are counted down to −12 eV. A shell may have gaps between its marks, so its centre is a mean and needn't be a level. Weight in a distant band can pull a mark far out, and the centre too.", "Densities of states are of both spins, and are converged to about 5%, except beside narrow peaks and in dips. Those at the Fermi level are averaged over about 0.1 eV, so beside a steep edge they take in its tail.", "The rest of the states lies in shells that aren't named, such as most elements' outer s, or in no orbital, as between the atoms. Most metals' empty p shells aren't projected on, so their neighbours' counts and shares take in part of that weight.", "The empty d shell of Sr is projected on for the shares, and not for the counts.", "The d shell of Sr is wide enough to take in part of the neighbours' states, so its weight at the Fermi level can be too high.", "These states are calculated without spin–orbit coupling, which would split Pt 5d."], "caution": "The crystal's structure or ground state is in some doubt; see the notes after the results.", "values": {"filled_shells": {"Pt 5d": {"electrons_per_atom": 9.6, "centre_eV": -2.72, "lower_mark_eV": -3.3, "upper_mark_eV": -2.0}, "Ag 4d": {"electrons_per_atom": 9.9, "centre_eV": -5.02, "lower_mark_eV": -5.2, "upper_mark_eV": -4.8}}, "states_at_the_fermi_level_per_eV_per_atom": 0.5, "mean_states_per_eV_per_atom_in_ranges_from_the_fermi_level": {"−1.5 to 0 eV": 0.24, "−0.3 to 0 eV": 0.39, "0 to 0.3 eV": 0.59, "0 to 1.5 eV": 0.6}, "shares_at_the_fermi_level_percent": {"Sr 4d": 64, "Pt 5d": 5, "Ag 4d": 1, "the rest": 30}, "states_at_the_fermi_level_per_eV_per_atom_of_its_element": {"Sr 4d": 0.64, "Pt 5d": 0.1, "Ag 4d": 0.02}}, "structure": {"cell": {"a": 3.753, "c": 7.632}, "sites": [["Sr", "2g", 0, 0, 0.2289], ["Pt", "1c", 0.5, 0.5, 0], ["Ag", "1d", 0.5, 0.5, 0.5]], "relaxed_in": "r²SCAN", "starting_structure": "a calculated one from the Open Quantum Materials Database"}, "ground_state": {"method": "r²SCAN", "program": "our DFT code", "energy_above_hull_meV_per_atom": 71, "magnetic_order": "none"}, "notes_on_the_results": {"notes": ["Within 1.5 eV of the Fermi level the density of states, per eV and atom and averaged over about 0.1 eV, is highest (0.75) at +0.70 eV. Within 1.5 eV of the Fermi level it is lowest (0.14) at −0.95 eV.", "The remaining notes are on the crystal's structure and ground state.", "The crystal lies 71 meV per atom above another structure of this formula, one from OQMD in space group P2_1/m."]}, "run_times": {"this_property": ["Our DFT code, r²SCAN single point with density of states, 2 runs (4 atoms, 500 k-points, 2,916-point k-mesh for the density of states): 34 to 42 s each on 4 vCPUs (Intel Xeon).", "Of these, the runs added for the analysis of the shells (methods run: r²SCAN) used 2.8 vCPU-minutes.", "Of these, the runs added for the analysis of the Fermi level (methods run: r²SCAN) used 2.3 vCPU-minutes.", "A calculation may also rest on runs that weren't added for it."]}}